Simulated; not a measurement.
{"formula": "WSb2O6", "space_group": "P-1", "property": "point defect", "of": {"defect": "Te on Sb's site", "site": ["Sb", "2i", 0.1279, 0.5683, 0.6682]}, "method": {"name": "HSE06 supercell at one k-point, with the atoms held where r²SCAN left them after a search in PBEsol, and corrected for its size", "program": "VASP 6.6.1, with our DFT code for the band gap and the permittivities, and pydefect 0.10.1 for the correction"}, "notes": ["Only the nearest neighbours are listed, so longer bonds may be left out.", "In such a compound of W, HSE06's gap may be too wide as well as too narrow, and the levels' depths err with it.", "The remaining notes are on the crystal's structure and ground state.", "The gap in r²SCAN is typically 20 to 30% too narrow, by our tests."], "caution": "Some of these results are doubtful; see the notes after them.", "values": {"host_band_gap_eV": 2.44, "stable_charges": [1, 0], "transition_levels": [{"charges": "+1/0", "above_valence_band_eV": null, "below_conduction_band_eV": null}]}, "structure": {"cell": {"a": 7.471, "b": 7.501, "c": 10.252, "alpha": 70.81, "beta": 71.17, "gamma": 83.31}, "sites": [["W", "2i", 0.2277, 0.2714, 0.0107], ["W", "2i", 0.2681, 0.7734, -0.0002], ["Sb", "2i", 0.0683, 0.1255, 0.671], ["Sb", "2i", 0.1279, 0.5683, 0.6682], ["Sb", "2i", 0.3787, 0.9235, 0.3335], ["Sb", "2i", 0.425, 0.374, 0.3319], ["O", "2i", 0.0246, 0.7439, 0.9432], ["O", "2i", 0.0895, 0.7337, 0.1866], ["O", "2i", 0.1241, 0.8023, 0.434], ["O", "2i", 0.1942, 0.3774, 0.5635], ["O", "2i", 0.2424, 0.0895, 0.1852], ["O", "2i", 0.2504, 0.4747, 0.0599], ["O", "2i", 0.2453, 0.0253, 0.9435], ["O", "2i", 0.2659, 0.4031, 0.813], ["O", "2i", 0.3079, 0.1173, 0.4354], ["O", "2i", 0.3833, 0.69, 0.5626], ["O", "2i", 0.4011, 0.7576, 0.8147], ["O", "2i", 0.4749, 0.7541, 0.0577]], "relaxed_in": "r²SCAN", "starting_structure": "a calculated one from the Materials Cloud three-dimensional crystals database, as copied in the data set Massive Atomic Diversity"}, "ground_state": {"method": "r²SCAN", "program": "our DFT code", "energy_above_hull_meV_per_atom": 0, "magnetic_order": "none"}, "notes_on_the_results": {"notes": ["Charges from +1 to −1 were calculated, in a supercell of 72 atoms whose images lie 10.0 Å apart. There, at one mean-value k-point, away from Γ, VASP relaxed eleven defect structures with PBEsol, and then, with r²SCAN, the best at each charge that the defect held. A relaxation stops, often at its first step in the second functional, once it is predicted to gain under 4 meV more in the first or 8 meV in the second, and that gain is counted. One that runs out of steps may have up to 50 meV left. The size correction (after Kumagai and Oba) uses a static permittivity of 19 to 76 by axis. Of three sites it is on the one that is lowest at a charge of +1, by 0.01 and 0.04 eV in PBEsol. Its other charges were started only there, and on another site its levels may differ. Of the four sites that Sb has, only three were calculated.", "VASP then ran HSE06 on two of the defect's structures and on the perfect cell, with the atoms held. Those are the states that were stable in r²SCAN or might become so, and the hybrid hasn't tested any other charge. The valence-band top is the perfect cell's highest level, moved by r²SCAN's step from its k-point to the true top, and the gap of 2.4 eV is HSE06's by our DFT code. These values leave out spin–orbit coupling, which narrows the ground state's gap by 0.02 eV.", "A carrier is widely spread in the hybrid. In so small a cell its exchange with itself and the size correction then make its level too deep, so that isn't settled.", "As the Fermi level rises through the gap, the defect's charge goes from +1 to 0. (+1/0) isn't settled, and came out 2.27 eV above the valence-band top and 0.17 eV below the conduction-band bottom. No negative state was found to be stable in the gap.", "Counting from the valence-band top, the study from r²SCAN's energies, in the same gap, has (+1/0) shallow, about 0.011 eV from the conduction-band bottom by a hydrogen-like model.", "At a charge of +1, it has 3 O at 1.91 to 1.95 Å, where Sb had 3 O at 1.99 to 2.07 Å. At a charge of 0, with one unpaired electron and 87% of the atoms' spin on eight W, it has 3 O at 1.91 to 1.98 Å, where Sb had 3 O at 1.99 to 2.07 Å.", "At a charge of 0, HSE06 leaves a force of 0.9 eV/Å, net of any in the perfect cell, on an atom, so that state might gain up to some tenths of an eV by relaxing. At a charge of 0 a carrier has a wide orbital, which in so small a cell gains up to 0.13 eV too much by exchange with itself, so it may be bound that much less.", "At a charge of −1 the extra electrons spread widely from each of the search's usual starting structures that settled in PBEsol, whose conduction band lies too low. So three distorted starting structures were relaxed again at a k-point where that band lies 0.59 eV higher. The lowest structure that kept those electrons localised was relaxed in r²SCAN at the usual k-point, and kept them there too."], "on_the_method": {"known_error": "Twenty donors' levels were 0.13 eV from measured ones on average, but the eight deeper than 0.1 eV were 0.3 off and the worst 1.2."}}, "run_times": {"this_property": ["Our DFT code, r²SCAN single point (36 atoms, 18 k-points): 23 s on 4 vCPUs (Intel Xeon 6975P-C).", "Our DFT code, HSE06 single point (36 atoms, 18 k-points): 93 s on 32 vCPUs (AMD EPYC).", "Our DFT code, r²SCAN single point with band energies (36 atoms, 45 k-points, bands at 4 k-points): 56 s on 4 vCPUs (Intel Xeon 6975P-C).", "Our DFT code, r²SCAN DFPT Γ-point phonons, permittivity and Born charges with their ground state (36 atoms, 40 k-points, further k-points of its own for the field's response): 6.6 min on 16 vCPUs (AMD EPYC).", "Our DFT code, r²SCAN DFPT Γ-point phonons with their ground state (36 atoms, 140 k-points): 23 min on 16 vCPUs (AMD EPYC).", "pydefect, finite-size charge corrections, 12 runs: 2 to 3 s each on 4 vCPUs, summing to 30 s.", "Its runs, timed or not, include those on the perfect crystal, and the semilocal search for the defect's structures."]}}